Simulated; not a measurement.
{"formula": "BaSb2Te4", "space_group": "Cmcm", "property": "band gap under pressure", "method": {"name": "r²SCAN+rVV10, from cells of slightly less and more volume with the shape and atoms relaxed, at 0 K", "program": "dft", "known_error": "In our tests of r²SCAN on nine mostly stiff crystals without moments, the gap's dE/d ln V was on average 1.0 eV from the measured one and its dE/dP 7 meV per GPa, though a soft crystal's error per GPa can be many times that."}, "notes": ["The remaining notes are on the crystal's structure and ground state.", "Without spin–orbit coupling, a narrow gap in r²SCAN+rVV10 of a compound of Sb, Te, Hg or Tl can be too wide as well as too narrow.", "With spin–orbit coupling a gap in r²SCAN+rVV10 is usually too narrow, so it needn't be nearer the real one than the gap without."], "caution": "Some of these results are doubtful; see the notes after them.", "values": {"gap_slope_with_pressure_meV_per_GPa": -62.7, "gap_slope_with_log_volume_eV": 2.58, "least_direct_gap_slope_with_log_volume_eV": 2.58, "hydrostatic_bulk_modulus_GPa": 41.2}, "structure": {"cell": {"a": 4.469, "b": 14.437, "c": 15.319}, "sites": [["Ba", "4c", 0, 0.108, 0.25], ["Sb", "8f", 0, 0.3651, 0.0664], ["Te", "4a", 0, 0, 0], ["Te", "4c", 0, 0.4335, 0.25], ["Te", "8f", 0, 0.2694, 0.6117]], "relaxed_in": "r²SCAN+rVV10", "starting_structure": "a calculated one from the Alexandria database"}, "ground_state": {"method": "r²SCAN+rVV10", "program": "dft", "energy_above_hull_meV_per_atom": 67, "band_gap_eV": 0.26, "band_gap_with_spin_orbit_eV": 0.0, "magnetic_order": "none"}, "notes_on_the_results": {"notes": ["With 1% less and more volume (steps of 0.01 in ln V), and the shape and atoms relaxed, the pressure changes by +0.42 and −0.40 GPa, which is a bulk modulus of 41.2 GPa. Each 1% of volume changes a by 0.28%, b by 0.34% and c by 0.38%.", "The r²SCAN+rVV10 gap changes by −27 meV when squeezed and by +24 meV when stretched, so dE/d ln V is 2.58 eV and dE/dP is −62.7 meV per GPa.", "The gap stays direct, so the least direct gap has nearly the same slope.", "Spin–orbit coupling closes the gap in r²SCAN+rVV10, so these values, which leave it out, may be far off."]}, "run_times": {"this_property": ["r²SCAN+rVV10 relaxation in a fixed cell, 8 runs (14 atoms, 80 k-points): from 8 s (1 step) to 27 s (3 steps) on 16 vCPUs (Intel Xeon), summing to 2.0 min.", "r²SCAN+rVV10 single point with band energies, 3 runs (14 atoms, 48 k-points, bands at 70 k-points): 15 to 29 s each on 16 vCPUs (Intel Xeon), summing to 60 s.", "Together these used 48 vCPU-minutes."]}}